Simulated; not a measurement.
{"formula": "Tl3PbIn3I8", "space_group": "R-3m", "property": "relaxed structure and formation energy", "method": {"name": "r²SCAN+rVV10", "program": "dft"}, "notes": ["A learned potential took the relaxation's first steps, and DFT finished it. No distortion of lower symmetry was looked for, except any that an order of spins or orbitals brings, so the crystal may be unstable against one.", "The values with spin–orbit coupling rest on a further run, with no atom moved. All the others leave it out. In our tests on four compounds of Pb, formation energies lay 0.12 eV per atom below measured enthalpies on average without the coupling, and 0.03 below with it.", "The hull is built from a list of measured and predicted phases of these elements, in the same method. Most of those were relaxed by a learned potential and then loosely by DFT, which in a few left the potential's cell as it was.", "Without spin–orbit coupling, which lowers free atoms of Tl, Pb, Bi and Po, the cohesive energy is too high.", "A label such as I1 counts that element's sites, in the structure's order.", "The formation energy is relative to hcp Tl, fcc Pb, fcc In and solid I₂.", "Our list of phases has no other structure of this formula, so none was compared.", "Without spin–orbit coupling, the gap in r²SCAN+rVV10 of a compound of Pb, Bi or Po can be far wider than the real one, as it is in PbTe and Bi₂Te₃.", "With spin–orbit coupling a gap in r²SCAN+rVV10 is usually too narrow, so it needn't be nearer the real one than the gap without."], "structure": {"cell": {"a": 9.724, "c": 23.97}, "sites": [["Tl", "9d", 0.5, 0, 0.5], ["Pb", "3a", 0, 0, 0], ["In", "9e", 0.5, 0, 0], ["I", "6c", 0, 0, 0.251], ["I", "18h", 0.1586, 0.8414, 0.0783]], "relaxed_in": "r²SCAN+rVV10", "before_relaxation": {"source": "a calculated one from the Alexandria database", "space_group": "R-3m", "cell": {"a": 10.012, "c": 24.216}, "sites": [["Tl", "9d", 0.5, 0, 0.5], ["Pb", "3a", 0, 0, 0], ["In", "9e", 0.5, 0, 0], ["I", "6c", 0, 0, 0.2511], ["I", "18h", 0.1562, 0.8438, 0.0773]]}}, "values": {"formation_energy_eV_per_atom": -0.6, "energy_above_hull_meV_per_atom": 51, "cohesive_energy_eV_per_atom": 2.58, "band_gap_eV": 1.72, "gap_is_direct": true, "least_direct_gap_eV": 1.72, "density_g_per_cm3": 5.53, "volume_Å3_per_atom": 43.62, "magnetic_order": "none", "formation_energy_with_spin_orbit_eV_per_atom": -0.541, "band_gap_with_spin_orbit_eV": 1.42, "least_direct_gap_with_spin_orbit_eV": 1.42, "dimensions_of_bonding": 3, "is_polar": false, "nearest_neighbours_Å": {"Pb–I": 3.27, "In–I": 3.43, "Tl–I": 3.46}, "neighbours": {"Tl": "6 I at 3.46 Å [TlI₆ octahedron, angles 84 to 96°]", "Pb": "6 I at 3.27 Å [PbI₆ octahedron]", "In": "6 I (2 at 3.43 and 4 at 3.44 Å) [InI₆ octahedron, angles 84 to 96°]", "I1": "3 In at 3.43 Å and 3 Tl at 3.46 Å", "I2": "1 Pb at 3.27 Å, 2 In at 3.44 Å and 2 Tl at 3.46 Å"}, "lowest_mixture_of_other_formulas": [{"formula": "Tl4PbI6", "space_group": "Pbam", "share_of_atoms": 0.489, "formation_energy_eV_per_atom": -0.736, "structure_is_from": "the Materials Project"}, {"formula": "InI", "space_group": "Cmcm", "share_of_atoms": 0.4, "formation_energy_eV_per_atom": -0.522, "structure_is_from": "the Materials Project"}, {"formula": "TlPbI3", "space_group": "Cmcm", "share_of_atoms": 0.111, "formation_energy_eV_per_atom": -0.735, "structure_is_from": "the Materials Project"}], "energy_above_that_mixture_meV_per_atom": 51}, "notes_on_the_results": {"notes": ["Through its 6 I, Tl shares edges with 4 Tl, 2 Pb and 4 In, and corners with 6 In. Through its 6 I, Pb shares edges with 6 Tl and 6 In. Through its 6 I, In shares edges with 4 Tl, 2 Pb and 4 In, and corners with 6 Tl.", "No moments survive from a start with parallel spins.", "The band gap is direct, at Γ."], "on_the_method": {"known_error": "On compounds with a large volume per atom in our tests, it missed measured formation enthalpies by 0.06 eV per atom and volumes by 1.7% on average. Its competing phases and elements may have used any of our builds. Put on one zero, their energies agreed within 0.13 meV per atom in nine of ten, but about one magnetic run in fifty ended in another state."}}, "run_times": {"relaxation_and_ground_state": ["The learned potential PET-MAD, first guess at the structure, which DFT may not use (15 atoms): 14 s on 4 vCPUs (Intel Xeon).", "r²SCAN+rVV10 single point, 2 runs (15 atoms): 12 s (2×2×2 k-mesh) and 27 s (16 k-points, spin-polarised) on 4 vCPUs (Intel Xeon).", "r²SCAN+rVV10 relaxation, 2 runs (15 atoms): 9 s (16 k-points, 5 steps) and 26 s (4×4×4 k-mesh, 3 steps) on 16 vCPUs (Intel Xeon).", "r²SCAN+rVV10 single point with band energies (15 atoms, 16 k-points, bands at 26 k-points): 11 s on 16 vCPUs (Intel Xeon).", "r²SCAN+rVV10 single point with band energies (15 atoms, 16 k-points, bands at 3 k-points): 15 s on 4 vCPUs (Intel Xeon).", "r²SCAN+rVV10+SOC single point with band energies, 2 runs (15 atoms, 2×2×2 k-mesh): 10 s (bands at 9 k-points) and 13 s (with a search for the band edges over many further k-points) on 16 vCPUs.", "Together these used 23 vCPU-minutes."]}}